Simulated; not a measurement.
{"formula": "Nb3MnFe8", "space_group": "R3m", "property": "electric field gradients and quadrupole couplings", "method": {"name": "r²SCAN", "program": "dft", "known_error": "In our tests on 74 crystals, none a known magnet or with a U, 83 quadrupole couplings lay typically 10% from the measured ones, but small ones can be far off, and in four salts with nearly degenerate d orbitals Fe's Mössbauer splittings were mostly 1.6 to 3 times too large."}, "notes": ["The gradients are for atoms at rest. Vzz is the tensor's principal value of largest size. A coupling is the size of eQVzz/h, for the isotope's tabulated quadrupole moment Q (Stone, IAEA, INDC(NDS)-0833, 2021). A site's number counts its element's sites in the structure's order.", "The gradients are those of the magnetic state, whose order, uneven filling of the orbitals or slight distortion can give a site a gradient or an asymmetry that the structure's symmetry forbids. Where it makes a site's atoms differ, the largest is given. An NQR line leaves out the hyperfine field of that order, which would split it.", "The remaining notes are on the crystal's structure and ground state.", "r²SCAN puts the magnetic metals Cr, Fe and Co too low in energy beside many of their compounds, so one that has been made can seem unstable, most of all where that element is among its competing phases.", "r²SCAN can give a metal moments that are too large, or that the real one lacks, and can choose the wrong order."], "caution": "Some of these results are doubtful; see the notes after them.", "values": {"sites": {"Nb1": {"Vzz_1e21_V_per_m2": -1.08, "asymmetry": 0.0, "Vzz_axis": "along c (towards a neighbouring Nb)", "isotope": "93Nb", "quadrupole_coupling_size_MHz": 8.39, "highest_NQR_line_MHz": 1.4}, "Nb2": {"Vzz_1e21_V_per_m2": -1.34, "asymmetry": 0.0, "Vzz_axis": "along c (towards a neighbouring Nb)", "isotope": "93Nb", "quadrupole_coupling_size_MHz": 10.4, "highest_NQR_line_MHz": 1.73}, "Nb3": {"Vzz_1e21_V_per_m2": 0.9, "asymmetry": 0.0, "Vzz_axis": "along c (towards a neighbouring Mn)", "isotope": "93Nb", "quadrupole_coupling_size_MHz": 6.95, "highest_NQR_line_MHz": 1.16}, "Mn": {"Vzz_1e21_V_per_m2": 0.23, "asymmetry": 0.0, "isotope": "55Mn", "quadrupole_coupling_size_MHz": 1.83, "highest_NQR_line_MHz": 0.55}, "Fe1": {"Vzz_1e21_V_per_m2": -5.49, "asymmetry": 0.0}, "Fe2": {"Vzz_1e21_V_per_m2": -4.87, "asymmetry": 0.0}, "Fe3": {"Vzz_1e21_V_per_m2": -4.89, "asymmetry": 0.11}, "Fe4": {"Vzz_1e21_V_per_m2": -5.36, "asymmetry": 0.03}}}, "structure": {"cell": {"a": 4.84, "c": 23.775}, "sites": [["Nb", "3a", 0, 0, 0], ["Nb", "3a", 0, 0, 0.1272], ["Nb", "3a", 0, 0, 0.5062], ["Mn", "3a", 0, 0, 0.628], ["Fe", "3a", 0, 0, 0.3151], ["Fe", "3a", 0, 0, 0.8151], ["Fe", "9b", 0.1669, 0.8331, 0.3982], ["Fe", "9b", 0.1671, 0.8329, 0.899]], "relaxed_in": "r²SCAN", "starting_structure": "a calculated one from the Alexandria database"}, "ground_state": {"method": "r²SCAN", "program": "dft", "energy_above_hull_meV_per_atom": 4, "magnetic_order": "ferrimagnetic"}, "notes_on_the_results": {"notes": ["At Nb3, a coarser mesh of k-points changes the gradient by 5%.", "By Löwdin's projections, Nb1's d orbitals hold 4.42 electrons, and dxy + dx²−y² − (dxz + dyz)/2 − dz² is −0.02, with z along the axis of Vzz; Nb2's d orbitals hold 4.43 electrons, and dxy + dx²−y² − (dxz + dyz)/2 − dz² is 0.00, with z along the axis of Vzz; Nb3's d orbitals hold 4.42 electrons, and dxy + dx²−y² − (dxz + dyz)/2 − dz² is +0.02, with z along the axis of Vzz. These counts move charge from anions to cations, so they compare only between sites with like neighbours, and to about 0.03 electron. A positive imbalance makes Vzz more positive, but uneven p orbitals, which aren't counted, often outweigh it.", "At Mn, Fe1, Fe2, Fe3 and Fe4, a coarser mesh of k-points may change the gradient by up to a quarter, or by 0.04 × 10²¹ V/m² where it is small."]}, "run_times": {"this_property": ["r²SCAN single point with electric field gradients, 2 runs (12 atoms, spin-polarised): 41 s (500 k-points) and 97 s (1,323 k-points) on 16 vCPUs (AMD EPYC).", "r²SCAN single point (12 atoms, 784 k-points, spin-polarised): 79 s on 16 vCPUs (AMD EPYC).", "Together these used 58 vCPU-minutes."]}}